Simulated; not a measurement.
{"formula": "MgPd2Au", "space_group": "Fm-3m", "property": "orbital make-up of the electronic states", "method": {"name": "r²SCAN, with Löwdin's projections of the states", "program": "our DFT code", "known_error": "In our tests on 61 crystals, our DFT code and VASP agreed within 0.05 eV on a centre and 1 point on a share nine times in ten, but another choice of orbitals often changes a share by 10 to 60% of itself, and typically moves a centre by 0.1 eV, or by 0.3 for an early metal's d and 0.7 for a metal's p."}, "notes": ["Our DFT code projects the states on free atoms' orbitals, made orthogonal by Löwdin's method, and our own script averages over energy, so counts and shares are approximate.", "A shell's centre is the mean energy of the middle 80% of its filled states, over all its element's atoms, and its marks are the means around their 10% and 90% points. Its count includes its share of the bonds, so a formally empty shell has one too.", "Energies are from the Fermi level, and states are counted down to −12 eV. A shell may have gaps between its marks, so its centre is a mean and needn't be a level. Weight in a distant band can pull a mark far out, and the centre too.", "Densities of states are of both spins, and are converged to about 5%, except beside narrow peaks and in dips. Those at the Fermi level are averaged over about 0.1 eV, so beside a steep edge they take in its tail.", "These states are calculated without spin–orbit coupling, which would split Au 5d."], "caution": "Some of these results are doubtful; see the notes after them.", "values": {"filled_shells": {"Pd 4d": {"electrons_per_atom": 9.6, "centre_eV": -2.65, "lower_mark_eV": -5.0, "upper_mark_eV": -1.3}, "Au 5d": {"electrons_per_atom": 9.8, "centre_eV": -4.35, "lower_mark_eV": -5.5, "upper_mark_eV": -1.7}}, "states_at_the_fermi_level_per_eV_per_atom": 0.2, "mean_states_per_eV_per_atom_in_ranges_from_the_fermi_level": {"−1.5 to 0 eV": 0.83, "−0.3 to 0 eV": 0.19, "0 to 0.3 eV": 0.26, "0 to 1.5 eV": 0.3}, "shares_at_the_fermi_level_percent": {"Pd 4d": 32, "Au 5d": 8, "the rest": 60}, "states_at_the_fermi_level_per_eV_per_atom_of_its_element": {"Pd 4d": 0.12, "Au 5d": 0.063}}, "structure": {"cell": {"a": 6.344}, "sites": [["Mg", "4a", 0, 0, 0], ["Pd", "8c", 0.25, 0.25, 0.25], ["Au", "4b", 0.5, 0.5, 0.5]], "relaxed_in": "r²SCAN", "starting_structure": "a calculated one from the Open Quantum Materials Database"}, "ground_state": {"method": "r²SCAN", "program": "our DFT code", "energy_above_hull_meV_per_atom": 40, "magnetic_order": "none"}, "notes_on_the_results": {"notes": ["Within 1.5 eV of the Fermi level the density of states, per eV and atom and averaged over about 0.1 eV, is highest (2.42) at −1.25 eV. It stays above half of that from −1.53 to −1.07 eV, which reaches beyond those 1.5 eV. Within 1.5 eV of the Fermi level it is lowest (0.19) at −0.05 eV.", "The rest of the states lies in shells that aren't named, such as most elements' outer s, or in no orbital, as between the atoms. At the Fermi level it is so large that the named shells are a poor description. Most metals' empty p shells aren't projected on, so their neighbours' counts and shares take in part of that weight.", "The remaining notes are on the crystal's structure and ground state.", "The crystal lies 40 meV per atom above another structure of this formula, one from OQMD in space group P4/mmm."]}, "run_times": {"this_property": ["Our DFT code, r²SCAN single point with density of states (4 atoms, 10×10×10 k-mesh, 18×18×18 k-mesh for the density of states): 14 s on 4 vCPUs (Intel Xeon)."]}}